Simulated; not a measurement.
{"series": "W in the voids of amorphous compounds that are half Ta", "what_changes": "the other half", "about": "These values are gathered from the members' own records, and the series may have further members that aren't given here. A pair of members is compared in the methods that have both. The methods disagree on it if two put it in opposite orders, each by more than any stated margin, and it's otherwise too close to tell if one is within that margin. Signs are counted likewise. A percentage is null where the mean size is within the margin. Agreement between methods doesn't show that they're right.", "quantities": [{"quantity": "the mean solution energy of an extra atom that was put into a void, against its element, in eV", "methods_and_checks": ["Plane-wave PAW DFT, on paths that a learned potential proposed, in cells of 100 to 120 atoms that learned potentials quenched. The other methods are single points on them, and PBEsol's and RPBE's are scaled to their own volumes. This missed its check. It rests on three loose measurements of Cu's activation energy, with a mark of 25% on average. The last probably includes the energy of solution, and our mean top over the element is 58% under it. We found no value that we could use for amorphous Ta–N, Ta–Si–N, Ti–Si–N, W–N or a carbide. In 32 scored cases in metallic glasses the same barrier was on average 53% off, and too low in all. So these single hops' barriers and rates shouldn't be taken for those of long-range diffusion. No solution energy was checked. Sites differ, so in nitrides and carbides a case's mean solution energy has a standard error of about 0.24 eV (34% of its typical size), and its mean barrier one of 0.23 eV (18%). In other hosts those are 0.16 eV (26%) and 0.18 eV (16%)."], "members": [{"member": "amorphous TaC", "note": "In 1 of 6 places it took a host atom's site. Its record has doubts on 4 of 6 places.", "PBEsol": -0.83, "RPBE": -0.32}, {"member": "amorphous Ta₅₀C₂₅N₂₅", "note": "Its record has doubts on 2 of 6 places.", "r²SCAN": 0.65, "PBEsol": 0.14, "RPBE": 0.62}, {"member": "amorphous TaN", "note": "Its record has doubts on 4 of 6 places.", "r²SCAN": 1.32, "PBEsol": 0.78, "RPBE": 1.35}]}, {"quantity": "the mean barrier of the lowest single hop that was found from where it came to rest, in eV", "methods_and_checks": ["Plane-wave PAW DFT, on paths that a learned potential proposed, in cells of 100 to 120 atoms that learned potentials quenched. The other methods are single points on them, and PBEsol's and RPBE's are scaled to their own volumes. This missed its check. It rests on three loose measurements of Cu's activation energy, with a mark of 25% on average. The last probably includes the energy of solution, and our mean top over the element is 58% under it. We found no value that we could use for amorphous Ta–N, Ta–Si–N, Ti–Si–N, W–N or a carbide. In 32 scored cases in metallic glasses the same barrier was on average 53% off, and too low in all. So these single hops' barriers and rates shouldn't be taken for those of long-range diffusion. No solution energy was checked. Sites differ, so in nitrides and carbides a case's mean solution energy has a standard error of about 0.24 eV (34% of its typical size), and its mean barrier one of 0.23 eV (18%). In other hosts those are 0.16 eV (26%) and 0.18 eV (16%)."], "members": [{"member": "amorphous TaC", "note": "In 1 of 6 places it took a host atom's site. Its record has doubts on 4 of 6 places.", "r²SCAN": 2.05, "PBEsol": 2.03, "RPBE": 1.93}, {"member": "amorphous Ta₅₀C₂₅N₂₅", "note": "Its record has doubts on 2 of 6 places.", "r²SCAN": 2.46, "PBEsol": 2.52, "RPBE": 2.28}, {"member": "amorphous TaN", "note": "Its record has doubts on 4 of 6 places.", "r²SCAN": 1.94, "PBEsol": 1.91, "RPBE": 1.83}], "agreement": {"margin": 0.05, "all methods": {"on_each_member's_sign": {"agree": 3, "disagree": 0}, "on_each_pair's_order": {"agree": 3, "disagree": 0}}, "PBEsol against r²SCAN": {"on_each_member's_sign": {"agree": 3, "disagree": 0}, "on_each_pair's_order": {"agree": 3, "disagree": 0}, "mean_difference": 0.00333, "mean_absolute_difference_as_percent_of_the_mean_size": 1.7, "mean_absolute_difference_in_changes_between_members_as_percent_of_their_mean_size": 17.3}, "RPBE against r²SCAN": {"on_each_member's_sign": {"agree": 3, "disagree": 0}, "on_each_pair's_order": {"agree": 3, "disagree": 0}, "mean_difference": -0.137, "mean_absolute_difference_as_percent_of_the_mean_size": 6.4, "mean_absolute_difference_in_changes_between_members_as_percent_of_their_mean_size": 13.5}}}, {"quantity": "the mean energy at that hop's top, against the guest's element, in eV", "methods_and_checks": ["Plane-wave PAW DFT, on paths that a learned potential proposed, in cells of 100 to 120 atoms that learned potentials quenched. The other methods are single points on them, and PBEsol's and RPBE's are scaled to their own volumes. This missed its check. It rests on three loose measurements of Cu's activation energy, with a mark of 25% on average. The last probably includes the energy of solution, and our mean top over the element is 58% under it. We found no value that we could use for amorphous Ta–N, Ta–Si–N, Ti–Si–N, W–N or a carbide. In 32 scored cases in metallic glasses the same barrier was on average 53% off, and too low in all. So these single hops' barriers and rates shouldn't be taken for those of long-range diffusion. No solution energy was checked. Sites differ, so in nitrides and carbides a case's mean solution energy has a standard error of about 0.24 eV (34% of its typical size), and its mean barrier one of 0.23 eV (18%). In other hosts those are 0.16 eV (26%) and 0.18 eV (16%)."], "members": [{"member": "amorphous TaC", "note": "In 1 of 6 places it took a host atom's site. Its record has doubts on 4 of 6 places.", "PBEsol": 1.2, "RPBE": 1.61}, {"member": "amorphous Ta₅₀C₂₅N₂₅", "note": "Its record has doubts on 2 of 6 places.", "r²SCAN": 3.11, "PBEsol": 2.66, "RPBE": 2.9}, {"member": "amorphous TaN", "note": "Its record has doubts on 4 of 6 places.", "r²SCAN": 3.25, "PBEsol": 2.7, "RPBE": 3.18}]}]}